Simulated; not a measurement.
{"formula": "Gd2V2O7", "space_group": "C2", "property": "a calculation that gave no result", "of": {"calculation": "magnetocrystalline anisotropy", "settings": {"functional": "r2SCAN", "self-consistent": true}}, "method": {"name": "magnetocrystalline anisotropy, for the crystal as relaxed in r²SCAN+U (U = 1 eV on V)", "program": "dft"}, "notes": ["The remaining notes are on the crystal's structure and ground state.", "The crystal's structure is within 0.1 Å of space group C2/m.", "In our tests on oxides, the gap in r²SCAN with a U missed measured ones by 0.5 eV on average, and was about as often too wide as too narrow.", "r²SCAN+U can choose the wrong magnetic order, or give one to a crystal that really has none.", "With a U, an order of the d orbitals can distort a crystal far more than it really does."], "caution": "The crystal's structure or ground state is in some doubt; see the notes after the results.", "structure": {"cell": {"a": 6.91, "b": 9.417, "c": 5.131, "beta": 101.19}, "sites": [["Gd", "2a", 0, 0, 0], ["Gd", "2a", 0, 0.3843, 0], ["V", "4c", 0.236, 0.6909, 0.4077], ["O", "2b", 0, 0.6897, 0.5], ["O", "4c", 0.0931, 0.1941, 0.2782], ["O", "4c", 0.2339, 0.5359, 0.2084], ["O", "4c", 0.236, 0.8526, 0.2179]], "relaxed_in": "r²SCAN+U (U = 1 eV on V)", "starting_structure": "a calculated one from the Alexandria database"}, "ground_state": {"method": "r²SCAN+U", "program": "dft", "energy_above_hull_meV_per_atom": 114, "magnetic_order": "ferrimagnetic", "kind_of_order_is_decided_in_this_method": false}, "notes_on_the_results": {"notes": ["The anisotropy is not settled, since the spins' response to spin–orbit coupling comes out unstable. An unstable response may be the method's fault, or the calculated collinear order may be no minimum.", "The remaining notes are on the crystal's structure and ground state.", "The crystal's relaxation began in space group C2/m with 11 atoms in the primitive cell, and didn't keep that symmetry.", "Another structure of this formula, one from the Materials Project in space group Fd-3m, lies 53 meV per atom below the crystal.", "The magnetic order is undecided, since the lowest states are too close to rank with confidence.", "The gap depends on the order: in r²SCAN+U and on the same k-points, another state, with opposed spins and no net moment, has a gap that is 0.16 eV wider."]}, "run_times": {"this_calculation": ["r²SCAN single point with force-theorem magnetic anisotropy, stopped by an error, 3 runs (11 atoms, 96 k-points, spin-polarised): 46 to 76 s each on 16 vCPUs (AMD EPYC), summing to 2.9 min."]}}